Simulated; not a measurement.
{"formula": "GaMo4Te4S4", "space_group": "F-43m", "property": "relaxed structure and formation energy", "method": {"name": "r²SCAN", "program": "dft", "known_error": "On compounds other than oxides and halides in our tests, it missed measured formation enthalpies by 0.06 eV per atom and volumes by 1.6% on average. Its competing phases and elements may have used any of our builds. Put on one zero, their energies agreed within 0.13 meV per atom in nine of ten, but about one magnetic run in fifty ended in another state."}, "notes": ["A learned potential took the relaxation's first steps, and DFT finished it. No distortion of lower symmetry was looked for, except any that an order of spins or orbitals brings, so the crystal may be unstable against one.", "The values with spin–orbit coupling rest on a further run, with no atom moved and the spins started along c. All the others leave it out.", "The hull is built from a list of measured and predicted phases of these elements, in the same method. Most of those were relaxed by a learned potential and then loosely by DFT, which in a few left the potential's cell as it was.", "In our tests the cohesive energies of 22 transition metals missed by 0.4 eV per atom on average, and a compound carries its elements' errors in proportion.", "Our list of phases has no other structure of this formula, so none was compared.", "r²SCAN can choose the wrong magnetic order, or give one to a crystal that really has none."], "caution": "Some of these results are doubtful; see the notes after them.", "values": {"formation_energy_eV_per_atom": -0.649, "energy_above_hull_meV_per_atom": 0, "cohesive_energy_eV_per_atom": 4.21, "band_gap_eV": 0.33, "gap_is_direct": false, "least_direct_gap_eV": 0.44, "density_g_per_cm3": 5.99, "volume_Å3_per_atom": 23.28, "magnetic_order": "ferromagnetic", "kind_of_order_is_decided_in_this_method": false, "net_moment_μB_per_formula_unit": 1.0, "formation_energy_with_spin_orbit_eV_per_atom": -0.643, "band_gap_with_spin_orbit_eV": 0.23, "dimensions_of_bonding": 3, "is_polar": false, "nearest_neighbours_Å": {"Mo–S": 2.36, "Ga–Te": 2.53}, "neighbours": {"Ga": "4 Te at 2.53 Å [GaTe₄ tetrahedron]", "Mo": "3 S at 2.36 Å, 3 Mo at 2.82 Å and 3 Te at 2.94 Å [MoS₃Te₃ octahedron, angles 71 to 104°]", "Te": "1 Ga at 2.53 Å and 3 Mo at 2.94 Å", "S": "3 Mo at 2.36 Å"}, "lowest_mixture_of_other_formulas": [{"formula": "MoS2", "space_group": "P6_3/mmc", "share_of_atoms": 0.462, "formation_energy_eV_per_atom": -0.977, "structure_is_from": "the Materials Project"}, {"formula": "Mo3Te4", "space_group": "R-3", "share_of_atoms": 0.269, "formation_energy_eV_per_atom": -0.302, "structure_is_from": "the Materials Project"}, {"formula": "GaTe", "space_group": "C2/m", "share_of_atoms": 0.154, "formation_energy_eV_per_atom": -0.445, "structure_is_from": "the Materials Project"}, {"formula": "MoTe2", "space_group": "P6_3/mmc", "share_of_atoms": 0.115, "formation_energy_eV_per_atom": -0.303, "structure_is_from": "the Materials Project"}], "energy_above_that_mixture_meV_per_atom": -14}, "structure": {"cell": {"a": 10.658}, "sites": [["Ga", "4a", 0, 0, 0], ["Mo", "16e", 0.4064, 0.4064, 0.4064], ["Te", "16e", 0.137, 0.137, 0.137], ["S", "16e", 0.6237, 0.6237, 0.6237]], "relaxed_in": "r²SCAN", "before_relaxation": {"source": "a guess, made by putting other elements into another crystal's structure, and relaxing or resizing it with learned potentials", "space_group": "F-43m", "cell": {"a": 10.666}, "sites": [["Ga", "4a", 0, 0, 0], ["Mo", "16e", 0.4062, 0.4062, 0.4062], ["Te", "16e", 0.1373, 0.1373, 0.1373], ["S", "16e", 0.6234, 0.6234, 0.6234]]}}, "notes_on_the_results": {"notes": ["Through its 4 Te, Ga shares corners with 12 Mo. Through its 3 Te and 3 S, Mo shares edges with 6 Mo, and corners with 3 Ga.", "The formation energy is relative to α-Ga, bcc Mo, trigonal Te and orthorhombic S₈.", "The relaxed crystal is itself among the listed phases, one built by analogy with a form of GaMo₄Te₄Se₄.", "The magnetic order is undecided, since no other order was obtained on this structure.", "A distortion to a lower symmetry strains the crystal by up to 0.9% and shifts atoms by up to 0.05 Å, which is averaged out in the structure that is given. Before that averaging, half of Mo has 3 S (2 at 2.35 and 1 at 2.36 Å) and half has 3 S (2 at 2.37 and 1 at 2.38 Å).", "The band gap runs from the top of the valence bands at Γ in the majority spin to the bottom of the conduction bands at X in the other. The least direct gap within one spin lies at X.", "Spin–orbit coupling changes the gap by at most a third, and on average narrows the direct gaps by under a third of the least one, so the bands are taken not to be inverted by it.", "In r²SCAN, a gap as narrow as this crystal's is often half the real one, or less."]}, "run_times": {"relaxation_and_ground_state": ["The learned potential PET-MAD, first guess at the structure, which DFT may not use (13 atoms): 10 s on 4 vCPUs (Intel Xeon).", "r²SCAN single point, 15 runs (13 atoms): from 9 s (5×5×5 k-mesh, light settings) to 35 s (4×4×4 k-mesh, spin-polarised, light settings) on 4 vCPUs (AMD EPYC), summing to 5.0 min.", "r²SCAN single point, 6 runs (spin-polarised): from 14 s (13 atoms, 5×5×5 k-mesh, light settings) to 19 s (26 atoms, 64 k-points) on 16 vCPUs (AMD EPYC), summing to 1.7 min.", "r²SCAN relaxation, 6 runs (spin-polarised): from 13 s (13 atoms, 5×5×5 k-mesh, 4 steps) to 49 s (26 atoms, 64 k-points, 8 steps) on 16 vCPUs (AMD EPYC), summing to 3.1 min.", "r²SCAN single point with band energies, 3 runs (13 atoms, 128 k-points, spin-polarised): from 19 s (bands at 27 k-points) to 35 s (bands at 92 k-points) on 16 vCPUs (AMD EPYC), summing to 75 s.", "r²SCAN single point with band energies (13 atoms, 48 k-points, bands at 16 k-points, spin-polarised): 31 s on 4 vCPUs (AMD EPYC).", "r²SCAN+SOC single point with band energies, 2 runs (13 atoms, 48 k-points): 36 s (bands at 16 k-points) and 48 s (with a search for the band edges over many further k-points) on 16 vCPUs (AMD EPYC).", "Together these used 2.4 vCPU-hours."]}}